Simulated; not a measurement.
{"material": "amorphous Ge₄₆Zn₃₄Ti₂₀ oxide", "family": "optical oxide films and glasses", "design": {"base": "Ge", "second": "Zn", "second_percent": 34, "third": "Ti", "third_percent": 20, "fourth": null, "fourth_percent": 0}, "nominal_atomic_percent": {"Ge": 17.29, "O": 62.41, "Ti": 7.52, "Zn": 12.78}, "method": "One cell of this glass, which learned potentials quenched from the melt and DFT then relaxed. One cell's values scatter about the glass's. Springs kept the hot anions from pairing. So fast a quench leaves more disorder than a real glass has, and the composition may really crystallise or unmix. VASP then calculated the cells in r²SCAN+rVV10 at one k-point, without spin. A cell counts as relaxed if no force is over 0.15 eV/Å. A learned potential proposes how the ions follow a strain or a field, and directions in which it slides are pinned. That can leave one cell's modulus a fifth too high. The moduli are Voigt's averages, an upper bound. Neighbours are counted within 1.32 times the cation's usual distance to its three nearest anions, and their means are over the cations. The mean bond length averages each kind of bond's median. The formation energy is from the elements' crystals and molecules, whose runs had their own cutoff and k-meshes, with no correction. The electrons' responses are plain r²SCAN's. The spectrum is of independent electrons on a finer mesh, with the empty bands raised by HSE06's shift. Tauc's line is fitted where α is 30,000 to 200,000 per cm, and no gap is given where it ends well below the cells' lowest transitions. The index is at 633 nm, from ε∞ in a finite field, with that spectrum's dispersion.", "check_against_measurements": {"summary": "Against measurements on dense films and bulk glasses of oxides and oxynitrides, this method's mean error, and its root-mean-square error in a change, were: density 1% low and 5% (45 cases); Young's modulus 18% low and 21% (29 cases); index 1% high and 3% (34 cases); dielectric constant κ 3% low and 37% (76 cases); Tauc gap 13% low and 23% (31 cases, and 1 with no value). Over amorphous materials of all sorts, they were 1% high and 2% for 50 bond lengths, and 1% high and 13% for 53 coordination numbers. No formation energy or thermal conductivity was compared.", "properties": {"density": {"bar": "met", "least_change_taken_as_resolved": "12%"}, "Young's modulus": {"bar": "missed, with an error in a change of 21% (23% among films), against a bar of 11% and 64% for predicting no change", "least_change_taken_as_resolved": "26%"}, "refractive index": {"bar": "missed, with an error in a change of 4.1% among films, against a bar of 3.5% and 19% for predicting no change", "least_change_taken_as_resolved": "7%"}, "dielectric constant κ": {"bar": "missed, with an error in a change of 37% (45% among films), against a bar of 15% and 90% for predicting no change", "least_change_taken_as_resolved": "57%"}, "Tauc gap": {"bar": "missed, with an error in a change of 23%, against a bar of 9% and 39% for predicting no change", "least_change_taken_as_resolved": "26%"}, "mean bond length": {"bar": "missed, with an error in a change of 2.7% among films, against a bar of 2% and 22% for predicting no change", "least_change_taken_as_resolved": "4%"}, "mean coordination number": {"bar": "missed, with an error in a change of 13% (15% among films), against a bar of 10% and 69% for predicting no change", "least_change_taken_as_resolved": "17%"}}}, "atoms_in_the_cell": {"Ge": 17, "O": 61, "Ti": 7, "Zn": 13}, "density_g_per_cm3": 4.811, "youngs_modulus_gpa": 99.959, "mean_coordination": 4.757, "mean_bond_length_angstrom": 1.9, "formation_energy_ev_per_atom": -2.037, "bulk_modulus_gpa": 96.688, "shear_modulus_gpa": 37.644, "failures": [], "structure_from_the_learned_potential": {"cubic_cell_side_angstrom": 10.547, "positions_angstrom": {"Ge": [[0.166, 3.553, 3.933], [9.742, 4.373, 1.239], [6.96, 5.289, 1.906], [6.625, 4.06, 9.335], [4.629, 7.956, 8.162], [5.679, 7.919, 0.855], [3.644, 5.75, 4.61], [0.429, 10.032, 1.092], [10.293, 4.833, 6.3], [0.452, 0.521, 7.447], [7.18, 10.128, 7.497], [1.525, 6.087, 2.118], [3.988, 4.854, 7.273], [1.807, 1.787, 9.821], [1.289, 5.088, 9.292], [1.395, 8.003, 7.572], [6.322, 7.589, 4.103]], "O": [[5.155, 3.677, 10.314], [9.914, 3.17, 5.607], [5.17, 6.39, 7.651], [6.528, 3.634, 2.473], [6.605, 5.805, 3.594], [3.096, 8.465, 7.479], [0.353, 0.852, 10.433], [9.505, 9.054, 0.787], [2.835, 5.743, 6.167], [8.185, 0.812, 0.888], [6.765, 1.129, 6.814], [8.836, 5.772, 6.417], [7.376, 2.477, 9.229], [3.942, 4.262, 3.701], [5.708, 9.272, 7.836], [0.538, 9.443, 8.114], [0.769, 4.497, 2.199], [4.386, 7.749, 9.924], [4.21, 8.536, 1.867], [0.463, 7.297, 6.301], [4.561, 7.258, 4.321], [7.536, 5.389, 8.462], [3.261, 1.214, 0.104], [0.319, 0.353, 5.683], [1.474, 2.405, 3.931], [5.192, 5.106, 5.615], [3.044, 0.845, 5.389], [0.52, 4.513, 7.801], [1.858, 1.345, 8.124], [6.945, 7.268, 5.726], [1.635, 3.492, 10.15], [3.54, 3.186, 6.763], [8.472, 9.464, 6.585], [10.304, 5.501, 10.398], [0.478, 5.148, 4.699], [7.335, 7.758, 10.464], [1.265, 6.994, 9.026], [9.627, 1.473, 7.987], [9.39, 3.216, 2.783], [9.395, 8.302, 4.2], [5.491, 6.147, 1.189], [3.118, 0.023, 2.872], [5.294, 1.003, 2.066], [5.471, 9.415, 4.291], [2.009, 9.443, 0.685], [5.364, 2.227, 4.705], [2.126, 9.038, 4.56], [3.112, 5.163, 8.827], [7.54, 4.719, 0.265], [7.961, 10.333, 9.103], [0.186, 0.191, 2.689], [0.482, 7.442, 2.24], [5.683, 3.997, 7.757], [7.272, 3.9, 5.602], [2.443, 6.008, 0.645], [2.434, 6.545, 3.532], [5.843, 9.704, 0.437], [8.752, 5.713, 2.05], [9.552, 3.019, 0.151], [6.969, 8.107, 2.477], [8.059, 0.972, 4.203]], "Ti": [[4.013, 10.521, 1.258], [6.893, 5.465, 6.641], [1.764, 0.435, 4.361], [3.738, 8.922, 3.683], [7.737, 9.676, 0.206], [5.911, 3.894, 4.284], [8.891, 1.671, 9.752]], "Zn": [[4.101, 5.246, 0.015], [9.064, 7.715, 2.355], [5.582, 2.556, 1.172], [9.213, 10.105, 4.811], [8.953, 7.664, 6.019], [6.136, 0.635, 3.87], [8.224, 2.165, 5.847], [3.21, 2.772, 4.885], [8.521, 6.289, 9.91], [2.419, 7.825, 10.419], [9.044, 1.319, 2.548], [5.178, 2.187, 6.828], [0.746, 7.66, 4.339]]}}, "structure_relaxed_by_dft": {"cubic_cell_side_angstrom": 10.544, "positions_angstrom": {"Ge": [[0.169, 3.561, 3.908], [9.72, 4.369, 1.228], [6.955, 5.284, 1.913], [6.627, 4.052, 9.331], [4.635, 7.961, 8.165], [5.675, 7.916, 0.86], [3.644, 5.759, 4.616], [0.431, 10.016, 1.096], [10.301, 4.827, 6.296], [0.449, 0.516, 7.447], [7.184, 10.132, 7.491], [1.522, 6.082, 2.114], [3.988, 4.852, 7.284], [1.808, 1.786, 9.831], [1.288, 5.085, 9.295], [1.397, 7.996, 7.564], [6.322, 7.593, 4.11]], "O": [[5.153, 3.66, 10.309], [9.916, 3.169, 5.586], [5.175, 6.391, 7.662], [6.522, 3.625, 2.479], [6.596, 5.808, 3.602], [3.099, 8.474, 7.481], [0.35, 0.844, 10.433], [9.488, 9.05, 0.792], [2.837, 5.757, 6.181], [8.171, 0.818, 0.879], [6.769, 1.137, 6.806], [8.836, 5.765, 6.403], [7.369, 2.465, 9.212], [3.946, 4.268, 3.696], [5.7, 9.292, 7.833], [0.525, 9.43, 8.112], [0.763, 4.487, 2.199], [4.388, 7.757, 9.929], [4.223, 8.551, 1.889], [0.463, 7.292, 6.287], [4.554, 7.271, 4.318], [7.545, 5.375, 8.453], [3.268, 1.224, 0.122], [0.325, 0.352, 5.677], [1.478, 2.403, 3.922], [5.191, 5.119, 5.613], [3.058, 0.837, 5.381], [0.526, 4.492, 7.8], [1.863, 1.333, 8.13], [6.94, 7.265, 5.741], [1.64, 3.491, 10.158], [3.529, 3.188, 6.753], [8.476, 9.463, 6.58], [10.3, 5.493, 10.392], [0.484, 5.154, 4.69], [7.325, 7.761, 10.443], [1.259, 6.988, 9.019], [9.614, 1.475, 7.967], [9.371, 3.218, 2.766], [9.379, 8.288, 4.199], [5.487, 6.139, 1.188], [3.114, 0.032, 2.871], [5.305, 0.991, 2.09], [5.494, 9.414, 4.312], [2.021, 9.435, 0.691], [5.353, 2.235, 4.708], [2.125, 9.039, 4.559], [3.113, 5.162, 8.834], [7.541, 4.707, 0.269], [7.969, 10.331, 9.099], [0.179, 0.181, 2.698], [0.484, 7.448, 2.229], [5.675, 3.998, 7.756], [7.261, 3.896, 5.611], [2.436, 5.999, 0.636], [2.424, 6.534, 3.536], [5.835, 9.712, 0.427], [8.745, 5.718, 2.054], [9.555, 3.013, 0.129], [6.958, 8.099, 2.46], [8.065, 0.972, 4.203]], "Ti": [[4.032, 10.521, 1.26], [6.891, 5.469, 6.638], [1.766, 0.435, 4.357], [3.751, 8.95, 3.703], [7.726, 9.679, 0.208], [5.905, 3.898, 4.286], [8.885, 1.666, 9.734]], "Zn": [[4.093, 5.22, 0.031], [9.06, 7.719, 2.35], [5.593, 2.537, 1.168], [9.216, 10.094, 4.797], [8.958, 7.659, 6.035], [6.141, 0.645, 3.897], [8.239, 2.168, 5.859], [3.19, 2.783, 4.882], [8.519, 6.296, 9.901], [2.419, 7.822, 10.404], [9.031, 1.321, 2.535], [5.175, 2.187, 6.815], [0.748, 7.653, 4.328]]}}, "run_times": ["melt and quench on the learned potential PET-MAD-S 1.6 (with VASP's single points, to correct its pressure), 6 runs (98 to 101 atoms): 6,883 to 9,855 s each on 4 vCPUs (AMD EPYC, Intel Xeon).", "r²SCAN+rVV10 relaxation in VASP, 6 runs (98 to 101 atoms): 897 to 2,594 s each on 16 vCPUs (AMD EPYC, Intel Xeon).", "r²SCAN response to a field in VASP, 4 runs (101 atoms): 1,304 to 2,882 s each on 16 vCPUs (AMD EPYC, Intel Xeon).", "r²SCAN+rVV10 force constants in VASP, 4 runs (101 atoms): 1,126 to 1,982 s each on 16 vCPUs (AMD EPYC, Intel Xeon).", "r²SCAN+rVV10 elastic constants in VASP, 6 runs (98 to 101 atoms): 1,934 to 3,219 s each on 16 vCPUs (AMD EPYC, Intel Xeon).", "HSE06 levels in VASP, 4 runs (101 atoms): 372 to 444 s each on 16 vCPUs (AMD EPYC).", "r²SCAN optical spectrum in VASP, 4 runs (101 atoms): 656 to 1,270 s each on 16 vCPUs (AMD EPYC, Intel Xeon)."]}